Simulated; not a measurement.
{"formula": "Ge2SiAs3", "space_group": "C2/m", "property": "band gap", "method": {"name": "HSE06, without phonons or spin–orbit coupling, but for the values that name the coupling", "program": "dft", "known_error": "In our tests on 150 semiconductors to which it gave 1 to 4 eV, HSE06 missed the measured gap by 0.3 eV on average, and was up to about 1 eV too narrow in ionic ones."}, "notes": ["HSE06's band edges were sought on its k-mesh, at points where the ground state's bands lie at or near their edges, and where its own levels pointed to a narrower gap. So a place that symmetry doesn't fix is usually taken from those bands, and is only rough.", "Coordinates of k are in the reciprocal axes of the conventional cell."], "values": {"band_gap_eV": 1.2, "gap_type": "indirect", "valence_top_at": "zone-boundary point k = (1, 0, −0.5)", "conduction_bottom_at": "near k = (0.96, 0.45, −0.49)", "least_direct_gap_eV": 1.38, "least_direct_gap_at": "zone-boundary point k = (1, 0, −0.5)", "band_gap_with_spin_orbit_eV": 1.19}, "structure": {"cell": {"a": 16.044, "b": 3.742, "c": 9.652, "beta": 104.11}, "sites": [["Ge", "4i", 0.0673, 0, 0.0931], ["Ge", "4i", 0.3684, 0, 0.5804], ["Si", "4i", 0.2604, 0, 0.7124], ["As", "4i", 0.0345, 0, 0.3311], ["As", "4i", 0.3354, 0, 0.319], ["As", "4i", 0.3435, 0, 0.9516]], "relaxed_in": "r²SCAN+rVV10", "starting_structure": "a calculated one from the Open Quantum Materials Database"}, "ground_state": {"method": "r²SCAN+rVV10", "program": "dft", "energy_above_hull_meV_per_atom": 2, "band_gap_eV": 0.86, "magnetic_order": "none"}, "notes_on_the_results": {"notes": ["The gap with spin–orbit coupling is HSE06's, less the 0.01 eV that the coupling takes from the gap in r²SCAN on this structure."]}, "run_times": {"this_property": ["HSE06 single point with band energies (12 atoms, 60 k-points, bands at 7 k-points): 28 s on 16 vCPUs (AMD EPYC).", "r²SCAN single point, 2 runs (12 atoms): 8 s (36 k-points) and 19 s (144 k-points) on 4 vCPUs (AMD EPYC).", "r²SCAN single point with band energies (12 atoms, 96 k-points, bands at 140 k-points): 15 s on 16 vCPUs (AMD EPYC).", "r²SCAN single point with band energies, 3 runs (12 atoms, 96 k-points): from 13 s (bands at 15 k-points) to 19 s (bands at 25 k-points) on 4 vCPUs (AMD EPYC), summing to 51 s.", "r²SCAN+SOC single point with band energies (12 atoms, 60 k-points, with a search for the band edges over many further k-points): 18 s on 16 vCPUs (AMD EPYC).", "Together these used 21 vCPU-minutes.", "Of these, the runs added for a study of the band edges with spin–orbit coupling (methods run: r²SCAN, r²SCAN+SOC) used 14 vCPU-minutes.", "A calculation may also rest on runs that weren't added for it."]}}